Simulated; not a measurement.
{"formula": "MgAgZnAl", "space_group": "F-43m", "property": "Bader charges", "method": {"name": "r²SCAN, with Bader's analysis of the density", "program": "our DFT code", "known_error": "In our tests on over 100 crystals, our DFT code's and VASP's mean charges of an element differed by 0.01 e in the median, and by about 0.3 e at most, in perchlorates, where our DFT code's match a calculation with all the electrons."}, "notes": ["A Bader charge is not an oxidation state: in a salt it's usually smaller, and in an alloy it also counts how the atoms share the space.", "Our own script averages the atoms' charges, and gives any maximum of the density on a bond between two like atoms of a non-metal or metalloid to those atoms.", "Electrons between the atoms, as in an electride, count as an atom's unless the density has a maximum there."], "values": {"mean_charges_e": {"Mg": 1.61, "Ag": -1.4, "Zn": -0.85, "Al": 0.64}, "mean_basin_volumes_Å3": {"Mg": 5.8, "Ag": 25.2, "Zn": 20.7, "Al": 14.3}}, "structure": {"cell": {"a": 6.416}, "sites": [["Mg", "4a", 0, 0, 0], ["Ag", "4c", 0.25, 0.25, 0.25], ["Zn", "4d", 0.75, 0.75, 0.75], ["Al", "4b", 0.5, 0.5, 0.5]], "relaxed_in": "r²SCAN", "starting_structure": "a calculated one from the Alexandria database"}, "ground_state": {"method": "r²SCAN", "program": "our DFT code", "energy_above_hull_meV_per_atom": 100, "magnetic_order": "none"}, "run_times": {"this_property": ["Our DFT code, r²SCAN single point with Bader charges (4 atoms, 15×15×15 k-mesh): 13 s on 4 vCPUs (AMD EPYC)."]}}